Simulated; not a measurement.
{"material": "amorphous HfO₂ on 4H-SiC", "family": "amorphous insulators on GaN and silicon carbide", "design": {"channel": "4H-SiC", "host": "Hf", "guest": null, "share": 0.3, "nitrogen": 0}, "what": "one periodic stack of amorphous HfO₂ and 4H-SiC(0001), with two interfaces", "formula": "Hf31C120H24O74Si120", "method": "Quenched from the melt with the learned potential PET-MAD, and partly relaxed in r²SCAN with the channel's inner planes held. The barriers use this stack's line-up, HSE06 edges for the channel, and dielectric-dependent PBE0 edges for the vibrating glass. The channel is two mirrored halves, whose backs are capped with hydrogen and face each other across a gap.", "check_against_measurements": {"summary": "Barriers for holes were compared with 18 photoemission values from three groups, mostly of simple oxides on GaN. A change of insulator within one group's values was 0.63 eV off, against 1.03 eV for predicting no change, but among the metal oxides alone it was hardly better than predicting no change. Barriers for electrons failed the same check (1.6 eV off, no better than no change), and oxynitrides, the interface's own dipole and the other properties are unchecked.", "properties": {"barrier for holes": {"bar": "missed, with an error in a change of 0.63 eV, where 0.5 was allowed and predicting no change gives 1.03", "least_change_taken_as_resolved": "0.65 eV"}}, "failed": {"barrier for electrons": "an error in a change of 1.63 eV, against a bar of 0.50 and 1.60 for predicting no change"}}, "caveats": ["The hybrid's gaps of these glasses can miss those of real films by about 2 eV either way. Silica's is 9.9 eV against a measured 8.9 (Afanas'ev and Stesmans, 2000), and MgO's barriers on GaN are 2.3 eV for holes and 0.1 for electrons, against a measured 1.2 and 2.8 (Supardan and colleagues, 2019)."], "caution": "Some of these results are doubtful; see the notes after them.", "against_photoemission": "In this design's mean, the insulator's conduction edge over the channel's valence edge is 0.43 eV above one group's measured value, and the barrier for holes is 0.51 eV above one group's measured value.", "quench_ps": 13.8, "barriers_ev": {"electrons": 0.902, "holes": 2.197}, "r2scan_gap_at_one_k_point_ev": 3.044, "largest_force_left_ev_angstrom": 0.054, "structure_from_learned_potential": {"lattice_angstrom": [[9.228, 5.328, 0.0], [-9.228, 5.328, 0.0], [0.0, 0.0, 43.891]], "sites_fractional": [["Si", 0.9966, 0.5021, 0.6254], ["Si", 0.1621, 0.8305, 0.6257], ["Si", 0.9945, 0.0027, 0.6257], ["Si", 0.1625, 0.3361, 0.6243], ["Si", 0.3311, 0.6678, 0.6234], ["Si", 0.3256, 0.1669, 0.6231], ["Si", 0.4925, 0.4999, 0.6254], ["Si", 0.6612, 0.8339, 0.6246], ["Si", 0.4934, 0.0023, 0.6235], ["Si", 0.662, 0.3347, 0.6241], ["Si", 0.8278, 0.668, 0.6244], ["Si", 0.8271, 0.1665, 0.625], ["C", 0.1624, 0.6658, 0.6101], ["C", 0.3267, 0.9991, 0.6101], ["C", 0.1597, 0.1674, 0.6103], ["C", 0.3286, 0.4995, 0.6093], ["C", 0.4975, 0.8369, 0.61], ["C", 0.4958, 0.3343, 0.6103], ["C", 0.6607, 0.6669, 0.6106], ["C", 0.8287, 0.0009, 0.6106], ["C", 0.6627, 0.1679, 0.61], ["C", 0.8298, 0.5014, 0.6107], ["C", 0.9968, 0.8358, 0.6113], ["C", 0.994, 0.3335, 0.6109], ["Si", 0.1656, 0.6662, 0.5672], ["Si", 0.332, 0.9993, 0.567], ["Si", 0.1651, 0.1666, 0.5671], ["Si", 0.3325, 0.4996, 0.5669], ["Si", 0.4999, 0.8341, 0.567], ["Si", 0.4995, 0.3339, 0.5671], ["Si", 0.6654, 0.6666, 0.5673], ["Si", 0.8327, 0.0001, 0.5673], ["Si", 0.6663, 0.1669, 0.567], ["Si", 0.8329, 0.5003, 0.5673], ["Si", 0.9997, 0.8342, 0.5677], ["Si", 0.999, 0.3335, 0.5674], ["C", 0.1667, 0.5, 0.5528], ["C", 0.3333, 0.8333, 0.5528], ["C", 0.1667, 1.0, 0.5528], ["C", 0.3333, 0.3333, 0.5528], ["C", 0.5, 0.6667, 0.5528], ["C", 0.5, 0.1667, 0.5528], ["C", 0.6667, 0.5, 0.5528], ["C", 0.8333, 0.8333, 0.5528], ["C", 0.6667, 1.0, 0.5528], ["C", 0.8333, 0.3333, 0.5528], ["C", 0.0, 0.6667, 0.5528], ["C", 0.0, 0.1667, 0.5528], ["Si", 0.1667, 0.5, 0.5096], ["Si", 0.3333, 0.8333, 0.5096], ["Si", 0.1667, 1.0, 0.5096], ["Si", 0.3333, 0.3333, 0.5096], ["Si", 0.5, 0.6667, 0.5096], ["Si", 0.5, 0.1667, 0.5096], ["Si", 0.6667, 0.5, 0.5096], ["Si", 0.8333, 0.8333, 0.5096], ["Si", 0.6667, 1.0, 0.5096], ["Si", 0.8333, 0.3333, 0.5096], ["Si", 0.0, 0.6667, 0.5096], ["Si", 0.0, 0.1667, 0.5096], ["C", 0.1667, 0.6667, 0.4953], ["C", 0.3333, 0.0, 0.4953], ["C", 0.1667, 0.1667, 0.4953], ["C", 0.3333, 0.5, 0.4953], ["C", 0.5, 0.8333, 0.4953], ["C", 0.5, 0.3333, 0.4953], ["C", 0.6667, 0.6667, 0.4953], ["C", 0.8333, 0.0, 0.4953], ["C", 0.6667, 0.1667, 0.4953], ["C", 0.8333, 0.5, 0.4953], ["C", 0.0, 0.8333, 0.4953], ["C", 0.0, 0.3333, 0.4953], ["Si", 0.1667, 0.6667, 0.4523], ["Si", 0.3333, 0.0, 0.4523], ["Si", 0.1667, 0.1667, 0.4523], ["Si", 0.3333, 0.5, 0.4523], ["Si", 0.5, 0.8333, 0.4523], ["Si", 0.5, 0.3333, 0.4523], ["Si", 0.6667, 0.6667, 0.4523], ["Si", 0.8333, 0.0, 0.4523], ["Si", 0.6667, 0.1667, 0.4523], ["Si", 0.8333, 0.5, 0.4523], ["Si", 0.0, 0.8333, 0.4523], ["Si", 0.0, 0.3333, 0.4523], ["C", 1.0, 0.5, 0.4381], ["C", 0.1667, 0.8333, 0.4381], ["C", 0.0, 0.0, 0.4381], ["C", 0.1667, 0.3333, 0.4381], ["C", 0.3333, 0.6667, 0.4381], ["C", 0.3333, 0.1667, 0.4381], ["C", 0.5, 0.5, 0.4381], ["C", 0.6667, 0.8333, 0.4381], ["C", 0.5, 1.0, 0.4381], ["C", 0.6667, 0.3333, 0.4381], ["C", 0.8333, 0.6667, 0.4381], ["C", 0.8333, 0.1667, 0.4381], ["Si", 1.0, 0.5, 0.3949], ["Si", 0.1667, 0.8333, 0.3949], ["Si", 0.0, 0.0, 0.3949], ["Si", 0.1667, 0.3333, 0.3949], ["Si", 0.3333, 0.6667, 0.3949], ["Si", 0.3333, 0.1667, 0.3949], ["Si", 0.5, 0.5, 0.3949], ["Si", 0.6667, 0.8333, 0.3949], ["Si", 0.5, 1.0, 0.3949], ["Si", 0.6667, 0.3333, 0.3949], ["Si", 0.8333, 0.6667, 0.3949], ["Si", 0.8333, 0.1667, 0.3949], ["C", 0.1667, 0.6667, 0.3805], ["C", 0.3333, 0.0, 0.3805], ["C", 0.1667, 0.1667, 0.3805], ["C", 0.3333, 0.5, 0.3805], ["C", 0.5, 0.8333, 0.3805], ["C", 0.5, 0.3333, 0.3805], ["C", 0.6667, 0.6667, 0.3805], ["C", 0.8333, 0.0, 0.3805], ["C", 0.6667, 0.1667, 0.3805], ["C", 0.8333, 0.5, 0.3805], ["C", 0.0, 0.8333, 0.3805], ["C", 0.0, 0.3333, 0.3805], ["H", 0.1667, 0.6667, 0.3562], ["H", 0.3333, 0.0, 0.3562], ["H", 0.1667, 0.1667, 0.3562], ["H", 0.3333, 0.5, 0.3562], ["H", 0.5, 0.8333, 0.3562], ["H", 0.5, 0.3333, 0.3562], ["H", 0.6667, 0.6667, 0.3562], ["H", 0.8333, 0.0, 0.3562], ["H", 0.6667, 0.1667, 0.3562], ["H", 0.8333, 0.5, 0.3562], ["H", 0.0, 0.8333, 0.3562], ["H", 0.0, 0.3333, 0.3562], ["Si", 0.0019, 0.5006, 0.9999], ["Si", 0.1686, 0.8332, 0.0012], ["Si", 0.0065, 0.0033, 0.0001], ["Si", 0.166, 0.3331, 0.9991], ["Si", 0.3375, 0.6679, 0.9995], ["Si", 0.3354, 0.1667, 0.999], ["Si", 0.5026, 0.4997, 0.0002], ["Si", 0.669, 0.8357, 0.9993], ["Si", 0.5037, 1.0, 0.0002], ["Si", 0.6672, 0.3328, 0.0004], ["Si", 0.8345, 0.6679, 0.0004], ["Si", 0.8371, 0.1692, 0.9991], ["C", 0.17, 0.6667, 0.0141], ["C", 0.3358, 0.0008, 0.0141], ["C", 0.1702, 0.1696, 0.0139], ["C", 0.3346, 0.4995, 0.0133], ["C", 0.5023, 0.8328, 0.0144], ["C", 0.5005, 0.333, 0.0143], ["C", 0.6677, 0.6675, 0.0139], ["C", 0.8368, 0.0016, 0.0135], ["C", 0.6697, 0.1675, 0.0139], ["C", 0.8348, 0.501, 0.0141], ["C", 0.0014, 0.834, 0.0147], ["C", 0.0022, 0.3346, 0.0141], ["Si", 0.1675, 0.6666, 0.0573], ["Si", 0.3338, 0.0004, 0.0572], ["Si", 0.1673, 0.1674, 0.0571], ["Si", 0.3333, 0.4998, 0.057], ["Si", 0.5003, 0.8331, 0.0573], ["Si", 0.4997, 0.3331, 0.0573], ["Si", 0.6668, 0.6669, 0.0572], ["Si", 0.8339, 0.0004, 0.0569], ["Si", 0.6674, 0.1668, 0.0571], ["Si", 0.8336, 0.5002, 0.0573], ["Si", 0.0, 0.8335, 0.0576], ["Si", 0.0004, 0.3334, 0.0572], ["C", 0.1667, 0.5, 0.0716], ["C", 0.3333, 0.8333, 0.0716], ["C", 0.1667, 1.0, 0.0716], ["C", 0.3333, 0.3333, 0.0716], ["C", 0.5, 0.6667, 0.0716], ["C", 0.5, 0.1667, 0.0716], ["C", 0.6667, 0.5, 0.0716], ["C", 0.8333, 0.8333, 0.0716], ["C", 0.6667, 1.0, 0.0716], ["C", 0.8333, 0.3333, 0.0716], ["C", 0.0, 0.6667, 0.0716], ["C", 0.0, 0.1667, 0.0716], ["Si", 0.1667, 0.5, 0.1147], ["Si", 0.3333, 0.8333, 0.1147], ["Si", 0.1667, 1.0, 0.1147], ["Si", 0.3333, 0.3333, 0.1147], ["Si", 0.5, 0.6667, 0.1147], ["Si", 0.5, 0.1667, 0.1147], ["Si", 0.6667, 0.5, 0.1147], ["Si", 0.8333, 0.8333, 0.1147], ["Si", 0.6667, 1.0, 0.1147], ["Si", 0.8333, 0.3333, 0.1147], ["Si", 0.0, 0.6667, 0.1147], ["Si", 0.0, 0.1667, 0.1147], ["C", 0.1667, 0.6667, 0.1291], ["C", 0.3333, 0.0, 0.1291], ["C", 0.1667, 0.1667, 0.1291], ["C", 0.3333, 0.5, 0.1291], ["C", 0.5, 0.8333, 0.1291], ["C", 0.5, 0.3333, 0.1291], ["C", 0.6667, 0.6667, 0.1291], ["C", 0.8333, 0.0, 0.1291], ["C", 0.6667, 0.1667, 0.1291], ["C", 0.8333, 0.5, 0.1291], ["C", 0.0, 0.8333, 0.1291], ["C", 0.0, 0.3333, 0.1291], ["Si", 0.1667, 0.6667, 0.1721], ["Si", 0.3333, 0.0, 0.1721], ["Si", 0.1667, 0.1667, 0.1721], ["Si", 0.3333, 0.5, 0.1721], ["Si", 0.5, 0.8333, 0.1721], ["Si", 0.5, 0.3333, 0.1721], ["Si", 0.6667, 0.6667, 0.1721], ["Si", 0.8333, 0.0, 0.1721], ["Si", 0.6667, 0.1667, 0.1721], ["Si", 0.8333, 0.5, 0.1721], ["Si", 0.0, 0.8333, 0.1721], ["Si", 0.0, 0.3333, 0.1721], ["C", 1.0, 0.5, 0.1863], ["C", 0.1667, 0.8333, 0.1863], ["C", 0.0, 0.0, 0.1863], ["C", 0.1667, 0.3333, 0.1863], ["C", 0.3333, 0.6667, 0.1863], ["C", 0.3333, 0.1667, 0.1863], ["C", 0.5, 0.5, 0.1863], ["C", 0.6667, 0.8333, 0.1863], ["C", 0.5, 1.0, 0.1863], ["C", 0.6667, 0.3333, 0.1863], ["C", 0.8333, 0.6667, 0.1863], ["C", 0.8333, 0.1667, 0.1863], ["Si", 1.0, 0.5, 0.2295], ["Si", 0.1667, 0.8333, 0.2295], ["Si", 0.0, 0.0, 0.2295], ["Si", 0.1667, 0.3333, 0.2295], ["Si", 0.3333, 0.6667, 0.2295], ["Si", 0.3333, 0.1667, 0.2295], ["Si", 0.5, 0.5, 0.2295], ["Si", 0.6667, 0.8333, 0.2295], ["Si", 0.5, 1.0, 0.2295], ["Si", 0.6667, 0.3333, 0.2295], ["Si", 0.8333, 0.6667, 0.2295], ["Si", 0.8333, 0.1667, 0.2295], ["C", 0.1667, 0.6667, 0.2438], ["C", 0.3333, 0.0, 0.2438], ["C", 0.1667, 0.1667, 0.2438], ["C", 0.3333, 0.5, 0.2438], ["C", 0.5, 0.8333, 0.2438], ["C", 0.5, 0.3333, 0.2438], ["C", 0.6667, 0.6667, 0.2438], ["C", 0.8333, 0.0, 0.2438], ["C", 0.6667, 0.1667, 0.2438], ["C", 0.8333, 0.5, 0.2438], ["C", 0.0, 0.8333, 0.2438], ["C", 0.0, 0.3333, 0.2438], ["H", 0.1667, 0.6667, 0.2682], ["H", 0.3333, 0.0, 0.2682], ["H", 0.1667, 0.1667, 0.2682], ["H", 0.3333, 0.5, 0.2682], ["H", 0.5, 0.8333, 0.2682], ["H", 0.5, 0.3333, 0.2682], ["H", 0.6667, 0.6667, 0.2682], ["H", 0.8333, 0.0, 0.2682], ["H", 0.6667, 0.1667, 0.2682], ["H", 0.8333, 0.5, 0.2682], ["H", 0.0, 0.8333, 0.2682], ["H", 0.0, 0.3333, 0.2682], ["O", 0.2732, 0.1451, 0.7723], ["O", 0.3477, 0.6659, 0.9614], ["O", 0.4771, 0.4982, 0.6623], ["Hf", 0.0308, 0.1909, 0.6962], ["O", 0.6049, 0.9569, 0.8953], ["O", 0.8232, 0.6762, 0.6616], ["O", 0.9462, 0.2931, 0.7151], ["O", 0.1601, 0.8271, 0.9638], ["O", 0.5178, 0.3398, 0.7203], ["O", 0.1641, 0.7872, 0.7441], ["O", 0.4098, 0.4315, 0.7744], ["Hf", 0.1187, 0.9575, 0.7479], ["O", 0.7893, 0.9713, 0.7129], ["O", 0.0178, 0.8527, 0.7092], ["Hf", 0.2356, 0.5806, 0.8714], ["O", 0.57, 0.722, 0.8447], ["Hf", 0.0825, 0.4986, 0.8032], ["Hf", 0.6544, 0.141, 0.8711], ["O", 0.3208, 0.1669, 0.6602], ["O", 0.8854, 0.5369, 0.7153], ["O", 0.4837, 0.7203, 0.7801], ["O", 0.426, 0.988, 0.7842], ["Hf", 0.2131, 0.0091, 0.9298], ["O", 0.7103, 0.7386, 0.903], ["Hf", 0.3411, 0.5279, 0.6903], ["Hf", 0.833, 0.8191, 0.6913], ["O", 0.7629, 0.0646, 0.8439], ["O", 0.1903, 0.4946, 0.7651], ["O", 0.5029, 0.402, 0.8354], ["Hf", 0.8843, 0.4782, 0.8743], ["O", 0.0033, 0.5092, 0.9627], ["O", 0.8247, 0.6002, 0.8484], ["Hf", 0.4733, 0.5745, 0.8135], ["O", 0.1611, 0.392, 0.9034], ["O", 0.3311, 0.1595, 0.9618], ["Hf", 0.699, 0.4419, 0.814], ["O", 0.225, 0.7077, 0.7979], ["O", 0.0406, 0.2548, 0.796], ["Hf", 0.6479, 0.8298, 0.7499], ["O", 0.7485, 0.9919, 0.7779], ["Hf", 0.4535, 0.8543, 0.929], ["O", 0.3348, 0.7792, 0.8564], ["Hf", 0.3339, 0.4845, 0.9328], ["O", 0.8947, 0.0383, 0.9083], ["O", 0.275, 0.5058, 0.8305], ["O", 0.8439, 0.281, 0.8963], ["Hf", 0.5892, 0.5104, 0.7473], ["O", 0.7454, 0.7171, 0.7329], ["O", 0.0632, 0.1081, 0.7357], ["O", 0.3433, 0.6694, 0.6598], ["O", 0.0151, 0.8431, 0.9167], ["O", 0.8189, 0.1639, 0.6633], ["Hf", 0.968, 0.2364, 0.9244], ["O", 0.4468, 0.4139, 0.9057], ["O", 0.74, 0.3206, 0.8431], ["Hf", 0.3076, 0.715, 0.7537], ["O", 0.335, 0.0528, 0.722], ["O", 0.4568, 0.0951, 0.8509], ["O", 0.2439, 0.128, 0.8928], ["O", 0.9805, 0.0102, 0.6639], ["Hf", 0.0113, 0.6629, 0.935], ["Hf", 0.716, 0.8672, 0.8704], ["Hf", 0.8888, 0.0531, 0.809], ["O", 0.1634, 0.3373, 0.9608], ["O", 0.988, 0.5017, 0.6632], ["O", 0.3895, 0.6568, 0.9058], ["O", 0.3227, 0.9163, 0.9147], ["O", 0.6201, 0.343, 0.7741], ["O", 0.2248, 0.6255, 0.712], ["Hf", 0.4555, 0.152, 0.7594], ["O", 0.6865, 0.6141, 0.7929], ["Hf", 0.8284, 0.3584, 0.6938], ["Hf", 0.9335, 0.7616, 0.816], ["O", 0.5062, 0.8695, 0.7269], ["O", 0.5082, 0.9892, 0.9636], ["Hf", 0.0812, 0.6924, 0.7002], ["O", 0.5034, 0.4963, 0.9618], ["O", 0.8346, 0.6731, 0.9622], ["O", 0.6664, 0.8442, 0.6626], ["O", 0.2265, 0.3457, 0.7163], ["Hf", 0.3238, 0.9003, 0.8252], ["Hf", 0.1994, 0.3027, 0.7615], ["O", 0.8179, 0.5382, 0.9124], ["O", 0.1309, 0.8711, 0.8297], ["Hf", 0.467, 0.1846, 0.689], ["Hf", 0.844, 0.8603, 0.9351], ["O", 0.6592, 0.3371, 0.9634], ["O", 0.6578, 0.3268, 0.662], ["O", 0.1605, 0.3403, 0.662], ["O", 0.0204, 0.0057, 0.9627], ["O", 0.0382, 0.477, 0.8479], ["O", 0.4947, 0.0159, 0.6616], ["O", 0.4835, 0.6046, 0.7248], ["O", 0.8519, 0.1802, 0.962], ["Hf", 0.6311, 0.9909, 0.6912], ["Hf", 0.4235, 0.2592, 0.8723], ["O", 0.5856, 0.2741, 0.8978], ["O", 0.9728, 0.9106, 0.7824], ["O", 0.0805, 0.6072, 0.8977], ["O", 0.6394, 0.1689, 0.7113], ["O", 0.8738, 0.8935, 0.8386], ["Hf", 0.6229, 0.4362, 0.9308], ["O", 0.1601, 0.8143, 0.6624], ["O", 0.9206, 0.5511, 0.7981], ["O", 0.6756, 0.8386, 0.9619]]}, "structure_after_r2scan": {"lattice_angstrom": [[9.228, 5.328, 0.0], [-9.228, 5.328, 0.0], [0.0, 0.0, 43.891]], "sites_fractional": [["Si", 0.9982, 0.4997, 0.6252], ["Si", 0.1638, 0.8276, 0.6257], ["Si", 0.9965, 1.0, 0.6254], ["Si", 0.1637, 0.3337, 0.6243], ["Si", 0.3328, 0.6651, 0.6238], ["Si", 0.3271, 0.1649, 0.6232], ["Si", 0.4946, 0.4976, 0.6251], ["Si", 0.663, 0.8316, 0.6245], ["Si", 0.4952, 0.9998, 0.6235], ["Si", 0.6638, 0.3322, 0.6241], ["Si", 0.8291, 0.6655, 0.6242], ["Si", 0.8282, 0.1639, 0.6248], ["C", 0.1643, 0.6636, 0.6102], ["C", 0.3282, 0.9972, 0.6103], ["C", 0.1614, 0.1656, 0.6103], ["C", 0.3299, 0.4975, 0.6094], ["C", 0.4985, 0.8345, 0.6102], ["C", 0.4974, 0.3321, 0.6103], ["C", 0.6624, 0.665, 0.6105], ["C", 0.8305, 0.9989, 0.6106], ["C", 0.6639, 0.1657, 0.61], ["C", 0.8311, 0.4994, 0.6107], ["C", 0.9984, 0.8334, 0.6113], ["C", 0.9954, 0.3315, 0.611], ["Si", 0.166, 0.6657, 0.5673], ["Si", 0.3321, 0.9989, 0.5671], ["Si", 0.1653, 0.1663, 0.5671], ["Si", 0.3326, 0.4992, 0.567], ["Si", 0.4999, 0.8336, 0.5671], ["Si", 0.4998, 0.3334, 0.5672], ["Si", 0.6656, 0.6663, 0.5673], ["Si", 0.8329, 0.9998, 0.5673], ["Si", 0.6664, 0.1665, 0.567], ["Si", 0.833, 0.4999, 0.5673], ["Si", 0.0, 0.8337, 0.5676], ["Si", 0.9992, 0.3331, 0.5674], ["C", 0.1667, 0.5, 0.5528], ["C", 0.3333, 0.8333, 0.5528], ["C", 0.1667, 1.0, 0.5528], ["C", 0.3333, 0.3333, 0.5528], ["C", 0.5, 0.6667, 0.5528], ["C", 0.5, 0.1667, 0.5528], ["C", 0.6667, 0.5, 0.5528], ["C", 0.8333, 0.8333, 0.5528], ["C", 0.6667, 1.0, 0.5528], ["C", 0.8333, 0.3333, 0.5528], ["C", 0.0, 0.6667, 0.5528], ["C", 0.0, 0.1667, 0.5528], ["Si", 0.1667, 0.5, 0.5096], ["Si", 0.3333, 0.8333, 0.5096], ["Si", 0.1667, 1.0, 0.5096], ["Si", 0.3333, 0.3333, 0.5096], ["Si", 0.5, 0.6667, 0.5096], ["Si", 0.5, 0.1667, 0.5096], ["Si", 0.6667, 0.5, 0.5096], ["Si", 0.8333, 0.8333, 0.5096], ["Si", 0.6667, 1.0, 0.5096], ["Si", 0.8333, 0.3333, 0.5096], ["Si", 0.0, 0.6667, 0.5096], ["Si", 0.0, 0.1667, 0.5096], ["C", 0.1667, 0.6667, 0.4953], ["C", 0.3333, 0.0, 0.4953], ["C", 0.1667, 0.1667, 0.4953], ["C", 0.3333, 0.5, 0.4953], ["C", 0.5, 0.8333, 0.4953], ["C", 0.5, 0.3333, 0.4953], ["C", 0.6667, 0.6667, 0.4953], ["C", 0.8333, 0.0, 0.4953], ["C", 0.6667, 0.1667, 0.4953], ["C", 0.8333, 0.5, 0.4953], ["C", 0.0, 0.8333, 0.4953], ["C", 0.0, 0.3333, 0.4953], ["Si", 0.1667, 0.6667, 0.4523], ["Si", 0.3333, 0.0, 0.4523], ["Si", 0.1667, 0.1667, 0.4523], ["Si", 0.3333, 0.5, 0.4523], ["Si", 0.5, 0.8333, 0.4523], ["Si", 0.5, 0.3333, 0.4523], ["Si", 0.6667, 0.6667, 0.4523], ["Si", 0.8333, 0.0, 0.4523], ["Si", 0.6667, 0.1667, 0.4523], ["Si", 0.8333, 0.5, 0.4523], ["Si", 0.0, 0.8333, 0.4523], ["Si", 0.0, 0.3333, 0.4523], ["C", 1.0, 0.5, 0.4381], ["C", 0.1667, 0.8333, 0.4381], ["C", 0.0, 0.0, 0.4381], ["C", 0.1667, 0.3333, 0.4381], ["C", 0.3333, 0.6667, 0.4381], ["C", 0.3333, 0.1667, 0.4381], ["C", 0.5, 0.5, 0.4381], ["C", 0.6667, 0.8333, 0.4381], ["C", 0.5, 1.0, 0.4381], ["C", 0.6667, 0.3333, 0.4381], ["C", 0.8333, 0.6667, 0.4381], ["C", 0.8333, 0.1667, 0.4381], ["Si", 1.0, 0.5, 0.3949], ["Si", 0.1667, 0.8333, 0.3949], ["Si", 0.0, 0.0, 0.3949], ["Si", 0.1667, 0.3333, 0.3949], ["Si", 0.3333, 0.6667, 0.3949], ["Si", 0.3333, 0.1667, 0.3949], ["Si", 0.5, 0.5, 0.3949], ["Si", 0.6667, 0.8333, 0.3949], ["Si", 0.5, 1.0, 0.3949], ["Si", 0.6667, 0.3333, 0.3949], ["Si", 0.8333, 0.6667, 0.3949], ["Si", 0.8333, 0.1667, 0.3949], ["C", 0.1667, 0.6667, 0.3805], ["C", 0.3333, 0.0, 0.3805], ["C", 0.1667, 0.1667, 0.3805], ["C", 0.3333, 0.5, 0.3805], ["C", 0.5, 0.8333, 0.3805], ["C", 0.5, 0.3333, 0.3805], ["C", 0.6667, 0.6667, 0.3805], ["C", 0.8333, 0.0, 0.3805], ["C", 0.6667, 0.1667, 0.3805], ["C", 0.8333, 0.5, 0.3805], ["C", 0.0, 0.8333, 0.3805], ["C", 0.0, 0.3333, 0.3805], ["H", 0.1667, 0.6667, 0.3562], ["H", 0.3333, 0.0, 0.3562], ["H", 0.1667, 0.1667, 0.3562], ["H", 0.3333, 0.5, 0.3562], ["H", 0.5, 0.8333, 0.3562], ["H", 0.5, 0.3333, 0.3562], ["H", 0.6667, 0.6667, 0.3562], ["H", 0.8333, 0.0, 0.3562], ["H", 0.6667, 0.1667, 0.3562], ["H", 0.8333, 0.5, 0.3562], ["H", 0.0, 0.8333, 0.3562], ["H", 0.0, 0.3333, 0.3562], ["Si", 0.0043, 0.503, 0.9998], ["Si", 0.1696, 0.8338, 0.0025], ["Si", 0.0055, 0.0043, 0.0009], ["Si", 0.1675, 0.3327, 0.9995], ["Si", 0.3377, 0.6661, 0.9997], ["Si", 0.3352, 0.1657, 0.9996], ["Si", 0.5047, 0.5005, 0.0004], ["Si", 0.6696, 0.8359, 0.9989], ["Si", 0.5022, 0.9992, 0.9993], ["Si", 0.6685, 0.3352, 0.999], ["Si", 0.8344, 0.6667, 0.0006], ["Si", 0.8385, 0.1696, 0.9983], ["C", 0.1714, 0.667, 0.0147], ["C", 0.3372, 0.0014, 0.0146], ["C", 0.1706, 0.1693, 0.0144], ["C", 0.3358, 0.4989, 0.0135], ["C", 0.5029, 0.8334, 0.0139], ["C", 0.5017, 0.3331, 0.014], ["C", 0.6687, 0.6686, 0.014], ["C", 0.8359, 0.002, 0.0137], ["C", 0.6698, 0.1681, 0.0125], ["C", 0.8358, 0.5008, 0.0139], ["C", 0.0009, 0.8341, 0.0147], ["C", 0.0028, 0.3353, 0.0137], ["Si", 0.1678, 0.6664, 0.0575], ["Si", 0.3344, 0.0005, 0.0574], ["Si", 0.1674, 0.1674, 0.0573], ["Si", 0.3335, 0.4995, 0.0571], ["Si", 0.5005, 0.8332, 0.0571], ["Si", 0.5, 0.333, 0.0571], ["Si", 0.6669, 0.6672, 0.0572], ["Si", 0.8333, 0.0003, 0.0569], ["Si", 0.6673, 0.167, 0.0565], ["Si", 0.8336, 0.4999, 0.0571], ["Si", 0.9995, 0.8332, 0.0576], ["Si", 0.0003, 0.3335, 0.0569], ["C", 0.1667, 0.5, 0.0716], ["C", 0.3333, 0.8333, 0.0716], ["C", 0.1667, 1.0, 0.0716], ["C", 0.3333, 0.3333, 0.0716], ["C", 0.5, 0.6667, 0.0716], ["C", 0.5, 0.1667, 0.0716], ["C", 0.6667, 0.5, 0.0716], ["C", 0.8333, 0.8333, 0.0716], ["C", 0.6667, 1.0, 0.0716], ["C", 0.8333, 0.3333, 0.0716], ["C", 0.0, 0.6667, 0.0716], ["C", 0.0, 0.1667, 0.0716], ["Si", 0.1667, 0.5, 0.1147], ["Si", 0.3333, 0.8333, 0.1147], ["Si", 0.1667, 1.0, 0.1147], ["Si", 0.3333, 0.3333, 0.1147], ["Si", 0.5, 0.6667, 0.1147], ["Si", 0.5, 0.1667, 0.1147], ["Si", 0.6667, 0.5, 0.1147], ["Si", 0.8333, 0.8333, 0.1147], ["Si", 0.6667, 1.0, 0.1147], ["Si", 0.8333, 0.3333, 0.1147], ["Si", 0.0, 0.6667, 0.1147], ["Si", 0.0, 0.1667, 0.1147], ["C", 0.1667, 0.6667, 0.1291], ["C", 0.3333, 0.0, 0.1291], ["C", 0.1667, 0.1667, 0.1291], ["C", 0.3333, 0.5, 0.1291], ["C", 0.5, 0.8333, 0.1291], ["C", 0.5, 0.3333, 0.1291], ["C", 0.6667, 0.6667, 0.1291], ["C", 0.8333, 0.0, 0.1291], ["C", 0.6667, 0.1667, 0.1291], ["C", 0.8333, 0.5, 0.1291], ["C", 0.0, 0.8333, 0.1291], ["C", 0.0, 0.3333, 0.1291], ["Si", 0.1667, 0.6667, 0.1721], ["Si", 0.3333, 0.0, 0.1721], ["Si", 0.1667, 0.1667, 0.1721], ["Si", 0.3333, 0.5, 0.1721], ["Si", 0.5, 0.8333, 0.1721], ["Si", 0.5, 0.3333, 0.1721], ["Si", 0.6667, 0.6667, 0.1721], ["Si", 0.8333, 0.0, 0.1721], ["Si", 0.6667, 0.1667, 0.1721], ["Si", 0.8333, 0.5, 0.1721], ["Si", 0.0, 0.8333, 0.1721], ["Si", 0.0, 0.3333, 0.1721], ["C", 1.0, 0.5, 0.1863], ["C", 0.1667, 0.8333, 0.1863], ["C", 0.0, 0.0, 0.1863], ["C", 0.1667, 0.3333, 0.1863], ["C", 0.3333, 0.6667, 0.1863], ["C", 0.3333, 0.1667, 0.1863], ["C", 0.5, 0.5, 0.1863], ["C", 0.6667, 0.8333, 0.1863], ["C", 0.5, 1.0, 0.1863], ["C", 0.6667, 0.3333, 0.1863], ["C", 0.8333, 0.6667, 0.1863], ["C", 0.8333, 0.1667, 0.1863], ["Si", 1.0, 0.5, 0.2295], ["Si", 0.1667, 0.8333, 0.2295], ["Si", 0.0, 0.0, 0.2295], ["Si", 0.1667, 0.3333, 0.2295], ["Si", 0.3333, 0.6667, 0.2295], ["Si", 0.3333, 0.1667, 0.2295], ["Si", 0.5, 0.5, 0.2295], ["Si", 0.6667, 0.8333, 0.2295], ["Si", 0.5, 1.0, 0.2295], ["Si", 0.6667, 0.3333, 0.2295], ["Si", 0.8333, 0.6667, 0.2295], ["Si", 0.8333, 0.1667, 0.2295], ["C", 0.1667, 0.6667, 0.2438], ["C", 0.3333, 0.0, 0.2438], ["C", 0.1667, 0.1667, 0.2438], ["C", 0.3333, 0.5, 0.2438], ["C", 0.5, 0.8333, 0.2438], ["C", 0.5, 0.3333, 0.2438], ["C", 0.6667, 0.6667, 0.2438], ["C", 0.8333, 0.0, 0.2438], ["C", 0.6667, 0.1667, 0.2438], ["C", 0.8333, 0.5, 0.2438], ["C", 0.0, 0.8333, 0.2438], ["C", 0.0, 0.3333, 0.2438], ["H", 0.1667, 0.6667, 0.2682], ["H", 0.3333, 0.0, 0.2682], ["H", 0.1667, 0.1667, 0.2682], ["H", 0.3333, 0.5, 0.2682], ["H", 0.5, 0.8333, 0.2682], ["H", 0.5, 0.3333, 0.2682], ["H", 0.6667, 0.6667, 0.2682], ["H", 0.8333, 0.0, 0.2682], ["H", 0.6667, 0.1667, 0.2682], ["H", 0.8333, 0.5, 0.2682], ["H", 0.0, 0.8333, 0.2682], ["H", 0.0, 0.3333, 0.2682], ["O", 0.2939, 0.1373, 0.7704], ["O", 0.3501, 0.6588, 0.9617], ["O", 0.4823, 0.4938, 0.662], ["Hf", 0.0385, 0.184, 0.6965], ["O", 0.6148, 0.9394, 0.8952], ["O", 0.826, 0.6716, 0.6615], ["O", 0.951, 0.2844, 0.715], ["O", 0.1664, 0.8317, 0.9656], ["O", 0.5243, 0.3326, 0.7196], ["O", 0.1784, 0.7777, 0.7438], ["O", 0.423, 0.421, 0.7742], ["Hf", 0.1369, 0.9495, 0.7471], ["O", 0.7969, 0.9669, 0.7125], ["O", 0.0238, 0.8402, 0.7095], ["Hf", 0.2512, 0.5605, 0.8706], ["O", 0.5813, 0.698, 0.8468], ["Hf", 0.1017, 0.4904, 0.8034], ["Hf", 0.6832, 0.1258, 0.8693], ["O", 0.3224, 0.1638, 0.6603], ["O", 0.8936, 0.5292, 0.7158], ["O", 0.4987, 0.71, 0.7806], ["O", 0.4478, 0.9876, 0.7856], ["Hf", 0.2392, 0.0006, 0.9303], ["O", 0.7202, 0.7135, 0.9055], ["Hf", 0.346, 0.5191, 0.6902], ["Hf", 0.8434, 0.8154, 0.6912], ["O", 0.7793, 0.0396, 0.8439], ["O", 0.2013, 0.4792, 0.7649], ["O", 0.5234, 0.3897, 0.8345], ["Hf", 0.8929, 0.4575, 0.8758], ["O", 0.0154, 0.518, 0.9628], ["O", 0.841, 0.5818, 0.8484], ["Hf", 0.4915, 0.5618, 0.813], ["O", 0.1768, 0.3665, 0.9025], ["O", 0.3294, 0.155, 0.9624], ["Hf", 0.7207, 0.429, 0.8129], ["O", 0.2426, 0.6992, 0.7974], ["O", 0.0612, 0.2317, 0.7963], ["Hf", 0.6567, 0.8216, 0.7494], ["O", 0.7681, 0.9744, 0.7787], ["Hf", 0.4697, 0.8372, 0.9306], ["O", 0.3505, 0.7597, 0.8556], ["Hf", 0.3435, 0.4686, 0.9328], ["O", 0.9012, 0.0193, 0.9072], ["O", 0.2893, 0.4906, 0.829], ["O", 0.8658, 0.2621, 0.8955], ["Hf", 0.5999, 0.5003, 0.7472], ["O", 0.7506, 0.709, 0.7319], ["O", 0.0732, 0.0948, 0.7352], ["O", 0.3468, 0.6638, 0.6602], ["O", 0.0355, 0.8471, 0.9184], ["O", 0.8192, 0.1595, 0.6633], ["Hf", 0.983, 0.217, 0.9251], ["O", 0.4711, 0.4101, 0.9066], ["O", 0.7625, 0.3024, 0.8401], ["Hf", 0.318, 0.6981, 0.753], ["O", 0.344, 0.0414, 0.7208], ["O", 0.4825, 0.0823, 0.8533], ["O", 0.289, 0.1197, 0.8937], ["O", 0.986, 0.0051, 0.6638], ["Hf", 0.0611, 0.672, 0.932], ["Hf", 0.7301, 0.8459, 0.8714], ["Hf", 0.9119, 0.0305, 0.8088], ["O", 0.1683, 0.3335, 0.9613], ["O", 0.9908, 0.4964, 0.6632], ["O", 0.4011, 0.6406, 0.9066], ["O", 0.3009, 0.8553, 0.9174], ["O", 0.6364, 0.3335, 0.7726], ["O", 0.2283, 0.6108, 0.7118], ["Hf", 0.478, 0.1406, 0.7575], ["O", 0.6989, 0.5992, 0.7925], ["Hf", 0.8329, 0.3505, 0.6939], ["Hf", 0.9582, 0.7477, 0.8173], ["O", 0.5138, 0.8639, 0.7274], ["O", 0.4999, 0.9844, 0.9623], ["Hf", 0.0887, 0.6832, 0.6999], ["O", 0.5122, 0.5016, 0.9623], ["O", 0.8279, 0.6679, 0.9623], ["O", 0.6698, 0.8409, 0.6625], ["O", 0.2342, 0.3346, 0.716], ["Hf", 0.3458, 0.8911, 0.8263], ["Hf", 0.2135, 0.2878, 0.7614], ["O", 0.8617, 0.5527, 0.913], ["O", 0.1532, 0.8604, 0.8322], ["Hf", 0.47, 0.1781, 0.688], ["Hf", 0.8576, 0.8526, 0.9366], ["O", 0.666, 0.3505, 0.9619], ["O", 0.662, 0.322, 0.6621], ["O", 0.1624, 0.3355, 0.6621], ["O", 0.0137, 0.0111, 0.9634], ["O", 0.0522, 0.4656, 0.8475], ["O", 0.4993, 0.0117, 0.6617], ["O", 0.4857, 0.5978, 0.7256], ["O", 0.8574, 0.1774, 0.9612], ["Hf", 0.6363, 0.9842, 0.691], ["Hf", 0.4649, 0.2636, 0.8731], ["O", 0.6472, 0.3111, 0.8938], ["O", 0.9973, 0.9009, 0.7842], ["O", 0.0999, 0.5813, 0.8966], ["O", 0.6424, 0.1619, 0.7124], ["O", 0.8873, 0.87, 0.8399], ["Hf", 0.6632, 0.4783, 0.9305], ["O", 0.1634, 0.8092, 0.6624], ["O", 0.9401, 0.5464, 0.7976], ["O", 0.6753, 0.8389, 0.9609]]}, "definitions": "The barrier for holes is the channel's valence edge less the insulator's, and that for electrons is the insulator's conduction edge less the channel's. By our own rule, the glass's valence edge passes over one filled level for every 20 anions, which in oxides usually puts it 0.2 to 0.7 eV under the highest, and with nitrogen can put it further. Its conduction edge passes over up to as many empty levels that are spread over fewer than ten atoms.", "notes_on_the_results": {"known_limit": "Against 12 measured cases on GaN and SiC, ten of this method's conduction edges were within about 0.8 eV, as often high as low. MgO's was about 3 eV too low, and that of an oxide of Al and Ti 1.5 eV too high. So a change in the barrier for electrons between insulators was no better than predicting none. "}, "run_times": ["r²SCAN and HSE06 on the channel's crystal (8 atoms): 8 s on 16 vCPUs (Intel Xeon).", "melt, quench and vibrations of the glass with PET-MAD, 6 runs (99 atoms): 858 to 1,550 s each on 4 vCPUs (AMD EPYC, Intel Xeon).", "r²SCAN relaxation of the glass in the DFT code, 6 runs (99 atoms): 121 to 575 s each on 16 vCPUs (AMD EPYC, Intel Xeon).", "levels of the glass in the DFT code, once with HSE06 and twice with dielectric-dependent PBE0, 6 runs (99 atoms): 457 to 883 s each on 16 vCPUs (AMD EPYC, Intel Xeon).", "melt and quench of the insulator on the channel with PET-MAD, 10 runs (273 atoms): 792 to 1,488 s each on 16 vCPUs (AMD EPYC, Intel Xeon).", "r²SCAN relaxation of the stack in the DFT code, 10 runs (369 atoms): 219 to 499 s each on 16 vCPUs (AMD EPYC)."]}